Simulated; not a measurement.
{"formula": "Fe13O14", "space_group": "R-3", "property": "magnetic moments under pressure", "method": {"name": "r²SCAN+U (U = 2.5 eV on Fe), from cells of slightly less and more volume with the shape and atoms relaxed, at 0 K", "program": "dft", "known_error": "In our tests of r²SCAN on three strongly magnetic metals, the net moment's fall with pressure was within 12% of the measured one in two of them, but three times too small in YFe₂, and in 29 crystals whose d ln m/d ln V was 1 or more, another meta-GGA found no magnetic order in half, and typically differed by a factor of two in the rest."}, "notes": ["The remaining notes are on the crystal's structure and ground state.", "r²SCAN+U can choose the wrong magnetic order, or give one to a crystal that really has none."], "caution": "Some of these results are doubtful; see the notes after them.", "values": {"log_moment_slope_with_log_volume": 0.1, "hydrostatic_bulk_modulus_GPa": 173}, "structure": {"cell": {"a": 8.015, "c": 15.023}, "sites": [["Fe", "3a", 0, 0, 0], ["Fe", "18f", 0.0545, 0.2297, 0.6613], ["Fe", "18f", 0.0474, 0.2479, 0.1678], ["O", "6c", 0, 0, 0.2416], ["O", "18f", 0.0416, 0.2256, 0.918], ["O", "18f", 0.0456, 0.2606, 0.4116]], "relaxed_in": "r²SCAN+U (U = 2.5 eV on Fe)", "starting_structure": "a calculated one from the Materials Project"}, "ground_state": {"method": "r²SCAN+U", "program": "dft", "energy_above_hull_meV_per_atom": 42, "magnetic_order": "ferrimagnetic"}, "notes_on_the_results": {"notes": ["With 2% less and more volume (steps of 0.02 in ln V), and the shape and atoms relaxed, in the same magnetic order, the pressure changes by +3.62 and −3.31 GPa, which is a bulk modulus of 173 GPa. Each 1% of volume changes a by 0.38% and c by 0.23%.", "The integral of the spin density's size, which is 1.86 μB per atom, changes by −0.21% when squeezed and by +0.20% when stretched, so d ln m/d ln V is 0.10. The net moment doesn't change.", "Its elastic constants didn't settle whether the structure is mechanically stable, and these results are for it with its symmetry kept.", "The remaining notes are on the crystal's structure and ground state.", "The lowest calculated mixture of competing phases rests on the fitted energy of Fe, with which that metal's compounds are usually off by 0.1 eV for each of its atoms, and seldom by over 0.3. Alloys and other metal-rich compounds of Fe are left out in r²SCAN+U, and one of them might lower the mixture.", "The ground state's Fermi level lies less than 0.1 eV below a gap of about 1.1 eV, with 1 hole between them for every 27 atoms.", "The crystal comes out as a metal with its U, which suits insulators: a U favours moments, and an order of charges or orbitals that would open a gap can be missed."]}, "run_times": {"this_property": ["r²SCAN+U relaxation in a fixed cell, 5 runs (27 atoms, 400 k-points, spin-polarised): from 62 s (1 step) to 3.7 min (6 steps) on 16 vCPUs, summing to 12 min."]}}